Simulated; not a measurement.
{"material": "amorphous Al₃O₃N", "defect": "Al vacancy", "method": "These results are calculated by density functional theory, in the hybrid HSE06 unless a key names another functional. The film is modelled by 6 periodic cells, with no surface, which were chosen from 12 for a low energy and a wide gap. First the learned potential PET-MAD-S 1.6 quenched them from the melt at about 60 K/ps, with springs to keep hot anions from pairing. r²SCAN then aged each by keeping whichever of over 100 local disturbances lowered it, and r²SCAN+rVV10 relaxed it to zero stress. Plain r²SCAN then relaxed its atoms once more. Each site is a random Al atom of a cell. The film only relaxes about the defect, and isn't melted or annealed with it. The search can move the defect by a bond or more, and to another place at each charge. Our plane-wave PAW DFT code relaxed each charge at fixed volume and spin, first in r²SCAN (500 eV) from distorted starts and from the neighbouring charges' structures, and then in HSE06 (450 eV) from the best of those, at the k-point (¼, ¼, ¼), with Γ too for the band edges. Spin–orbit coupling and zero-point motion are left out. Charged cells have Kumagai and Oba's correction, and vertical levels that of Gake et al., both in our own code, with the film's dielectric constants from perturbation theory in r²SCAN, at Γ in one to three of its cells.", "known_error": "In our tests, mostly on vacancies, H and main-group guests in oxides and nitrides, a site's thermodynamic level in HSE06 moved by 0.05 eV in VASP at the same structures (root mean square), by 0.2 in a cell four times as large, and by 0.2 with 60% more starts, which moved a mean of six sites by 0.1. Most hardly moved, and a few by 1 eV or more. Those starts moved HSE06's vertical levels by 0.4 eV, and formation energies in both HSE06 and r²SCAN by 0.2, apart from two sites in Si₃N₄. Where we compared them, HSE06's gaps of such cells lay from about 1.5 eV under measured ones (SiO₂ and AlN) to about 1 over (Nb₂O₅), so whether a level near an edge is in a real film's gap isn't settled.", "check_against_measurements": "We found no measured level of an identified defect in an amorphous nitride. In HSE06, eleven vertical levels in amorphous oxides were 0.9 eV from measured absorption, photoemission and detrapping energies (root mean square), which misses our bar of 0.6, though an absorption also has the attraction that these leave out. The error in a change was 1.2 eV, against 2.1 for predicting none. HSE06's thermodynamic levels in two silicate glasses failed against redox potentials in melts: under 80% of pairs were in order, and changes were worse than predicting none. A melt compensates each charge and these cells don't, and the errors follow the defect's charge, by about 1 eV for each unit.", "definitions": "A level is the Fermi level at which two relaxed charges are equal in energy, whatever barrier lies between them. A vertical level keeps the atoms of its first charge, and has no attraction between electron and hole. Each method's edges are its own highest filled and lowest empty levels of the same cell with nothing added. They can be tail states, and they and the film's own traps can lie on the miscoordinated atoms that a fast quench leaves. U is the level at which a charge gains an electron less that at which it loses one. It is given only at sites where every carrier is on or beside the defect, so its mean needn't be the difference of the mean levels. A carrier counts as spread if under about half of it lies in a sphere of 15 atoms' volume. So small a cell can't hold a shallow, hydrogen-like state. A state with no unpaired electron is spin-restricted. Each method has its own state of each charge, which is the lowest that it found, except that one with a spread carrier has to be 0.7 eV lower to count, and one with a carrier trapped elsewhere 0.5 eV. Charges that weren't tried can be lower, as the film itself can trap further carriers. A bond is any contact within 0.45 Å of the covalent radii's sum that no third atom bridges at over 80°. Formation energies have the Fermi level at the method's own valence edge, and exchange atoms with fcc Al. They leave out what the glass itself gained, where undoing the defect shows a gain. An atom's spin or share is that in its Voronoi cell.", "charges_tried": ["−1", "−2", "−3"], "site": "4 of 6", "place_angstrom": [1.63, 6.01, 0.58], "bonds_of_the_Al_that_was_there_in_r2scan": "O at 1.82, O at 1.83, N at 1.86, N at 1.89 Å", "the_host_cells_atoms_by_number_of_bonds_in_r2scan": {"Al": {"4": 29, "5": 16, "6": 3}, "N": {"4": 16}, "O": {"2": 1, "3": 42, "4": 5}}, "structure_before_relaxing_made_from_the_r2scan_host": {"lattice_angstrom": [[10.867, 0.032, 0.323], [0.03, 10.801, -0.168], [0.323, -0.176, 10.201]], "positions_angstrom": {"Al1": [8.42, 8.91, 3.01], "Al2": [0.63, 2.0, 0.18], "Al3": [10.52, 3.15, 3.04], "Al4": [3.74, 2.81, 6.39], "Al5": [0.48, 2.15, 5.44], "Al6": [8.41, 2.18, 0.56], "Al7": [3.02, 9.29, 7.43], "Al8": [0.79, 8.42, 1.9], "Al9": [9.64, 0.37, 3.91], "Al10": [4.62, 0.62, 4.37], "Al11": [5.89, 6.24, 8.7], "Al12": [7.12, 0.66, 9.19], "Al13": [9.98, 8.2, 4.77], "Al14": [3.56, 6.54, 3.0], "Al15": [8.2, 8.59, 8.22], "Al16": [5.69, 3.24, 8.76], "Al17": [5.46, 9.63, 2.67], "Al18": [10.38, 7.27, 10.14], "Al19": [1.35, 10.23, -0.14], "Al20": [2.68, 3.59, 2.05], "Al21": [4.5, 5.79, 6.05], "Al22": [10.77, 0.24, 8.13], "Al23": [1.92, 7.55, 5.52], "Al24": [1.2, 6.35, 7.61], "Al25": [5.73, 9.75, 7.4], "Al26": [9.29, 10.25, 0.43], "Al27": [5.04, 4.09, 3.75], "Al28": [6.62, 2.37, 5.86], "Al29": [2.7, 4.02, 9.02], "Al30": [7.94, 3.29, 3.18], "Al31": [1.66, 10.26, 5.07], "Al32": [8.18, 10.51, 6.19], "Al33": [10.55, 4.17, 10.3], "Al34": [7.48, 7.21, 5.86], "Al35": [1.64, 0.78, 2.92], "Al36": [6.42, 7.04, 2.78], "Al37": [2.02, 4.36, 4.89], "Al38": [6.06, 8.9, 0.35], "Al39": [4.64, 8.32, 5.11], "Al40": [8.88, 5.59, 8.17], "Al41": [3.98, 1.18, 9.07], "Al42": [7.18, 4.75, 0.64], "Al43": [5.55, 2.03, 1.54], "Al44": [8.78, 2.62, 7.37], "Al45": [3.51, 8.38, 0.39], "Al46": [9.34, 6.14, 2.41], "Al47": [10.34, 5.14, 5.7], "N48": [0.23, 3.69, 4.44], "N49": [5.63, 1.62, 9.89], "N50": [10.05, 7.76, 2.96], "N51": [3.91, 2.9, 8.22], "N52": [7.1, 3.12, 1.54], "N53": [10.97, 0.22, 9.98], "N54": [10.61, 5.93, 0.98], "N55": [6.92, 8.76, 1.93], "N56": [2.43, 7.35, 1.59], "N57": [1.17, 5.76, 5.88], "N58": [7.54, 6.77, 7.94], "N59": [4.01, 4.24, 5.27], "N60": [8.91, 9.77, 4.66], "N61": [9.94, 2.92, 1.15], "N62": [0.44, 0.64, 4.34], "N63": [1.34, 2.36, 2.03], "O64": [7.81, 0.49, 0.48], "O65": [2.09, 2.67, 5.9], "O66": [2.11, 5.72, 8.95], "O67": [8.9, 4.61, 9.66], "O68": [4.2, 10.71, 7.72], "O69": [7.63, 6.11, 1.67], "O70": [6.78, 3.27, 7.34], "O71": [4.57, 9.62, 1.08], "O72": [3.02, 9.17, 5.45], "O73": [9.3, 10.03, 7.61], "O74": [10.4, 6.51, 8.54], "O75": [9.11, 2.01, 3.49], "O76": [2.49, 4.97, 3.18], "O77": [5.52, 0.72, 2.81], "O78": [7.65, 7.43, 4.01], "O79": [5.82, 6.76, 5.47], "O80": [5.45, 9.88, 4.54], "O81": [2.95, 9.04, 9.32], "O82": [6.18, 4.7, 9.68], "O83": [9.08, 8.48, 9.84], "O84": [1.08, 3.29, 9.18], "O85": [6.74, 9.51, 9.01], "O86": [9.31, 4.34, 6.97], "O87": [0.32, 8.61, 0.16], "O88": [7.3, 8.9, 6.58], "O89": [1.45, 10.5, 6.86], "O90": [1.86, 7.89, 7.26], "O91": [5.19, 5.62, 2.85], "O92": [9.16, 4.6, 3.26], "O93": [9.42, 10.27, 2.18], "O94": [5.35, 7.35, 9.99], "O95": [3.42, 6.83, 4.88], "O96": [2.98, 11.21, 3.88], "O97": [8.21, 1.59, 5.94], "O98": [1.47, 10.12, 1.73], "O99": [6.74, 0.4, 7.42], "O100": [2.67, 4.52, 0.56], "O101": [4.75, 7.98, 3.2], "O102": [4.67, 8.42, 7.0], "O103": [4.6, 5.6, 7.75], "O104": [4.98, 1.72, 5.66], "O105": [6.62, 3.4, 4.35], "O106": [4.33, 3.03, 2.46], "O107": [2.53, 0.9, 10.01], "O108": [0.8, 8.6, 4.63], "O109": [8.37, 2.02, 8.99], "O110": [9.38, 6.77, 5.74], "O111": [10.42, 1.8, 7.26]}}, "gap_in_hse06_ev": 4.61, "gap_in_r2scan_ev": 3.72, "levels": [{"charges": "−1/−2", "above_valence_edge_in_hse06_ev": 1.72, "below_conduction_edge_in_hse06_ev": 2.88, "above_valence_edge_in_r2scan_ev": 1.09}, {"charges": "−2/−3", "above_valence_edge_in_hse06_ev": 2.45, "below_conduction_edge_in_hse06_ev": 2.15, "above_valence_edge_in_r2scan_ev": 1.82}], "vertical_levels": [{"from_charge": "−1", "to_charge": "−2", "above_valence_edge_in_hse06_ev": 3.18, "below_conduction_edge_in_hse06_ev": 1.42}, {"from_charge": "−2", "to_charge": "−1", "above_valence_edge_in_hse06_ev": 0.5, "below_conduction_edge_in_hse06_ev": 4.1}, {"from_charge": "−2", "to_charge": "−3", "above_valence_edge_in_hse06_ev": 4.05, "below_conduction_edge_in_hse06_ev": 0.56}, {"from_charge": "−3", "to_charge": "−2", "above_valence_edge_in_hse06_ev": 1.31, "below_conduction_edge_in_hse06_ev": 3.3}], "u_by_charge_in_hse06_ev": {"−2": 0.73}, "states_in_hse06": [{"charge": "−1", "unpaired_electrons": 2, "carriers": "on or beside the defect", "lowest_of_the_charges_tried_at_fermi_levels": "below 1.72 eV", "formation_energy_in_r2scan_ev": 8.62, "correction_included_in_hse06_ev": 0.33, "atoms_with_most_spin": [{"atom": "N56", "spin": 0.91, "from_where_the_vacancy_was_made_angstrom": 2.2, "bonds": "Al at 1.91, Al at 1.92, Al at 2.00 Å"}, {"atom": "N54", "spin": 0.82, "from_where_the_vacancy_was_made_angstrom": 2.3, "bonds": "Al at 1.84, Al at 1.87, Al at 1.89 Å"}], "unpaired_electrons_tried_in_either_method": [0, 2], "starts": {"HSE06": 2, "r²SCAN": 25}, "largest_force_ev_per_angstrom": 0.039, "relaxed_positions_of_atoms_that_moved_over_0.15_angstrom": {"Al3": [10.74, 2.96, 3.06], "Al4": [3.63, 2.69, 6.3], "Al8": [0.74, 8.49, 2.13], "Al10": [4.75, 0.67, 4.28], "Al11": [6.05, 6.19, 8.77], "Al16": [5.58, 3.48, 8.61], "Al20": [2.82, 3.7, 1.8], "Al21": [4.29, 5.72, 6.24], "Al23": [1.83, 7.77, 5.29], "Al24": [1.15, 6.27, 7.2], "Al29": [2.75, 4.02, 8.87], "Al31": [1.99, 10.8, 5.22], "Al37": [1.94, 4.72, 4.61], "Al46": [9.12, 6.19, 2.53], "Al47": [10.13, 5.13, 5.36], "N48": [0.4, 3.64, 4.44], "N50": [9.9, 7.75, 2.93], "N51": [3.91, 2.8, 8.09], "N52": [7.23, 3.09, 1.61], "N54": [10.19, 5.98, 0.98], "N56": [2.49, 7.58, 1.79], "N57": [0.87, 6.04, 5.39], "N59": [3.74, 4.22, 5.24], "N63": [1.51, 2.38, 1.96], "O65": [2.19, 1.79, 5.96], "O66": [2.45, 5.28, 7.7], "O69": [7.51, 5.99, 1.77], "O74": [10.56, 6.43, 8.52], "O76": [2.51, 5.06, 2.95], "O78": [7.5, 7.45, 4.03], "O79": [5.69, 6.68, 5.58], "O90": [1.8, 7.87, 7.07], "O92": [9.11, 4.79, 3.67], "O96": [3.13, 11.26, 3.74], "O100": [3.02, 4.44, 0.27], "O103": [5.04, 5.24, 7.75], "O108": [0.82, 8.59, 4.12], "O110": [9.22, 6.84, 5.75]}}, {"charge": "−2", "unpaired_electrons": 1, "carriers": "on or beside the defect", "lowest_of_the_charges_tried_at_fermi_levels": "above 1.72 eV and below 2.45 eV", "formation_energy_in_r2scan_ev": 9.72, "correction_included_in_hse06_ev": 0.97, "atoms_with_most_spin": [{"atom": "N56", "spin": 0.9, "from_where_the_vacancy_was_made_angstrom": 2.1, "bonds": "Al at 1.90, Al at 1.93, Al at 2.01 Å"}], "other_minima": [{"uncorrected_energy_over_this_in_hse06_ev": 0.05, "unpaired_electrons": 1}], "unpaired_electrons_tried_in_either_method": [1], "starts": {"HSE06": 3, "r²SCAN": 15}, "largest_force_ev_per_angstrom": 0.012, "relaxed_positions_of_atoms_that_moved_over_0.15_angstrom": {"Al3": [10.73, 3.03, 3.04], "Al4": [3.64, 2.68, 6.3], "Al6": [8.56, 2.08, 0.58], "Al8": [0.69, 8.48, 2.12], "Al10": [4.75, 0.67, 4.27], "Al11": [6.06, 6.17, 8.79], "Al16": [5.58, 3.47, 8.64], "Al20": [2.83, 3.7, 1.79], "Al21": [4.25, 5.7, 6.29], "Al23": [1.82, 7.77, 5.28], "Al24": [1.15, 6.26, 7.19], "Al29": [2.76, 4.03, 8.86], "Al31": [1.98, 10.8, 5.22], "Al37": [1.95, 4.72, 4.6], "Al42": [7.34, 4.65, 0.62], "Al47": [10.13, 5.13, 5.33], "N48": [0.42, 3.63, 4.44], "N50": [9.83, 7.78, 2.94], "N51": [3.91, 2.79, 8.08], "N52": [7.25, 3.06, 1.58], "N54": [10.46, 5.99, 0.98], "N56": [2.46, 7.58, 1.79], "N57": [0.87, 6.03, 5.39], "N59": [3.75, 4.21, 5.24], "N63": [1.5, 2.4, 1.96], "O65": [2.2, 1.78, 5.96], "O66": [2.5, 5.29, 7.65], "O67": [8.98, 4.53, 9.56], "O69": [7.59, 5.96, 1.79], "O74": [10.56, 6.42, 8.49], "O75": [9.23, 2.08, 3.58], "O76": [2.54, 5.05, 2.94], "O78": [7.4, 7.55, 4.1], "O79": [5.65, 6.65, 5.62], "O81": [2.81, 8.95, 9.29], "O82": [6.32, 4.69, 9.78], "O86": [9.31, 4.34, 6.82], "O87": [0.18, 8.75, 0.3], "O89": [1.39, 10.4, 6.95], "O90": [1.8, 7.86, 7.07], "O92": [9.2, 4.77, 3.61], "O96": [3.12, 11.28, 3.73], "O100": [3.08, 4.4, 0.24], "O103": [5.04, 5.22, 7.78], "O108": [0.78, 8.57, 4.13], "O110": [9.19, 6.82, 5.73]}}, {"charge": "−3", "unpaired_electrons": 0, "lowest_of_the_charges_tried_at_fermi_levels": "above 2.45 eV", "formation_energy_in_r2scan_ev": 11.54, "correction_included_in_hse06_ev": 1.99, "unpaired_electrons_tried_in_either_method": [0], "starts": {"HSE06": 2, "r²SCAN": 9}, "largest_force_ev_per_angstrom": 0.025, "relaxed_positions_of_atoms_that_moved_over_0.15_angstrom": {"Al3": [10.73, 2.99, 3.07], "Al4": [3.61, 2.65, 6.28], "Al16": [5.54, 3.49, 8.63], "Al20": [2.81, 3.67, 1.79], "Al21": [4.34, 5.71, 6.19], "Al23": [1.88, 7.73, 5.39], "Al24": [1.14, 6.21, 7.21], "Al29": [2.71, 3.94, 8.87], "Al30": [8.03, 3.41, 3.23], "Al31": [1.76, 10.51, 5.16], "Al37": [1.97, 4.71, 4.6], "Al47": [10.14, 5.15, 5.33], "N48": [0.42, 3.64, 4.45], "N51": [3.91, 2.76, 8.06], "N54": [10.39, 6.04, 0.97], "N56": [2.47, 7.57, 1.77], "N57": [0.9, 6.05, 5.38], "N59": [3.76, 4.2, 5.24], "N63": [1.48, 2.36, 1.96], "O65": [2.2, 1.73, 5.92], "O66": [2.34, 5.11, 7.67], "O69": [7.61, 5.98, 1.79], "O74": [10.51, 6.43, 8.44], "O76": [2.57, 5.01, 2.95], "O79": [5.74, 6.64, 5.55], "O86": [9.29, 4.35, 6.8], "O87": [0.18, 8.73, 0.14], "O89": [1.38, 10.35, 6.99], "O90": [1.92, 7.75, 7.17], "O92": [9.18, 4.83, 3.65], "O96": [3.06, 11.11, 3.69], "O100": [3.08, 4.29, 0.23], "O103": [4.97, 5.27, 7.76], "O108": [0.74, 8.86, 4.73], "O110": [9.24, 6.87, 5.77]}}]}